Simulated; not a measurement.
{"formula": "AuGeP", "space_group": "C2", "property": "surface energy and band edges", "of": {"face": "(0 0 1)", "termination": "Ge, with Au at 0.93 Å beneath it as cut"}, "method": {"name": "r²SCAN on a slab, with HSE06 for the band edges that are marked so", "program": "dft", "known_error": "In our tests on ten faces, ionisation energies were on average 0.4 eV off in HSE06 and 0.8 in r²SCAN, and up to 1.1 and 1.7 too low (MgO), and seven faces' affinities 0.3 and 0.4 eV off on average, and up to 0.9 and 1.2; the surface energy is untested."}, "notes": ["The band edges given are the crystal's own.", "Broken Ge–Ge bonds may be left dangling, and a face that rebonds can have a far lower energy and other band edges.", "The surface stress is rough: in our test on one face of a metal, it went from 0.8 to 1.9 N/m with the mesh and the thickness.", "The cut breaks 8.9 Au–Ge (2.49 Å) and 4.5 Ge–Ge (2.45 Å) bonds per nm², for the two new faces together.", "The slab is bare and stoichiometric. A learned potential (PET-OMat) chose its cut and starting positions, from which r²SCAN relaxed it, with its middle held. A reconstruction may have been missed.", "The values leave out spin–orbit coupling."], "caution": "Some of these results are doubtful; see the notes after them.", "structure": {"cell": {"a": 7.347, "b": 6.091, "c": 6.162, "beta": 119.51}, "sites": [["Au", "4c", 0.2456, 0, 0.2577], ["Ge", "4c", 0.1901, 0.381, 0.0845], ["P", "4c", 0.1723, 0.1295, 0.579]], "relaxed_in": "r²SCAN", "starting_structure": "a guess, made by putting other elements into another crystal's structure, and relaxing or resizing it with learned potentials", "slab": {"atoms": 24, "thickness_A": 21.5, "surface_cell": {"a": 4.77, "b": 4.77, "gamma": 100.7}}}, "values": {"surface_energy_J_per_m2": 1.33, "ionisation_energy_eV": 4.68, "electron_affinity_eV": 4.24, "ionisation_energy_hse06_eV": 4.73, "electron_affinity_hse06_eV": 4.1, "work_function_eV": 4.27, "gap_at_face_eV": 0.0, "tensile_surface_stress_averaged_over_directions_N_per_m": 0.3, "outer_atoms_move_out_from_slab_middle_A": {"Ge": -0.32}}, "ground_state": {"method": "r²SCAN", "program": "dft", "energy_above_hull_meV_per_atom": 35, "magnetic_order": "none"}, "notes_on_the_results": {"notes": ["Relaxing moves Ge atoms by up to 1.1 Å, so the values are of a face that has rearranged, and may no longer end as it was cut.", "The face has states of its own at the Fermi level. Moments or a larger reconstruction could open a gap and lower the energy.", "HSE06 was run on a mesh that is coarse for a slab with no gap, so its band edges are less sure.", "The remaining notes are on the crystal's structure and ground state.", "The crystal lies 35 meV per atom above another structure of this formula, one from our own calculations in space group Cc.", "In r²SCAN, a gap as narrow as this crystal's is often half the real one, or less."]}, "run_times": {"this_property": ["The learned potential PET-OMat, first guess at the structure, which DFT may not use (6 atoms): 12 s on 4 vCPUs (AMD EPYC).", "The learned potential PET-OMat, screening and relaxations of candidate slabs, 3 runs (at most 128 atoms): from 32 s (1 face) to 3.6 min (13 faces) on 16 vCPUs (AMD EPYC), summing to 5.4 min.", "r²SCAN relaxation in a fixed cell, 8 runs (cell with vacuum): from 16 s (18 atoms, 25 k-points, 7 steps) to 97 s (36 atoms, 48 k-points, 6 steps) on 16 vCPUs (AMD EPYC), summing to 6.2 min.", "r²SCAN single point, 13 runs: from 18 s (24 atoms, 20 k-points, cell with vacuum) to 1.7 min (36 atoms, 108 k-points, cell with vacuum) on 16 vCPUs (AMD EPYC), summing to 11 min.", "r²SCAN single point, 4 runs: from 18 s (18 atoms, 25 k-points, cell with vacuum) to 35 s (30 atoms, 9 k-points, cell with vacuum) on 4 vCPUs, summing to 98 s.", "r²SCAN single point with band energies (42 atoms, 25 k-points, bands at 16 k-points, cell with vacuum): 51 s on 16 vCPUs (AMD EPYC).", "r²SCAN single point with band energies, 2 runs (6 atoms, bands at 1 k-point): 10 s (147 k-points) and 13 s (180 k-points) on 4 vCPUs (Intel Xeon).", "HSE06 single point with band energies (6 atoms, 147 k-points, bands at 9 k-points): 23 s on 16 vCPUs (AMD EPYC).", "HSE06 single point, 3 runs (cell with vacuum): from 52 s (18 atoms, 25 k-points) to 1.7 min (24 atoms, 20 k-points) on 16 vCPUs (AMD EPYC), summing to 3.7 min.", "Together these used 7.4 vCPU-hours.", "These runs were for 4 cuts of its faces together."]}}